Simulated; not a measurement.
{"formula": "OsO4", "space_group": "C2/c", "property": "relaxed structure and ground state", "method": {"name": "r²SCAN", "program": "VASP 6.6.1", "in_general": "The crystal is relaxed with density functional theory in VASP, a plane-wave PAW code, using r²SCAN, a meta-GGA functional, with spin. DFT starts from a learned potential's guess (PET-MAD or PET-OMat) where that lies near the starting structure, and from the starting structure too where the guess goes far. A few collinear magnetic orders are tried wherever a moment survives, and the relaxation keeps the starting symmetry unless such an order lowers it. All this is at 0 K, for perfectly ordered crystals, without zero-point energy, spin–orbit coupling, a Hubbard U or long-range dispersion forces. VASP gives the energies, forces and stresses, and our own optimiser moves the atoms and the cell, with the stress corrected for the finite cutoff.", "caveats": ["An early structure has it in C2. This is the later one, in C2/c."]}, "structure": {"cell": {"a": 9.423, "b": 4.479, "c": 8.571, "beta": 116.48}, "sites": [["Os", "4e", 0, 0.2471, 0.25], ["O", "8f", 0.1152, 0.0272, 0.4219], ["O", "8f", 0.1172, 0.4669, 0.1939]], "relaxed_in": "r²SCAN", "starting_structure": "a calculated one from the Materials Project", "before_relaxation": {"space_group": "C2/c", "cell": {"a": 9.322, "b": 4.436, "c": 8.466, "beta": 116.43}, "sites": [["Os", "4e", 0, 0.2467, 0.25], ["O", "8f", 0.1172, 0.0232, 0.4252], ["O", "8f", 0.1192, 0.47, 0.1927]]}}, "values": {"volume_Å3_per_atom": 16.19, "density_g_per_cm3": 5.22, "formation_energy_eV_per_atom": -1.014, "cohesive_energy_eV_per_atom": 4.87, "band_gap_eV": 3.7, "least_direct_gap_eV": 3.76, "magnetic_order": "none"}, "notes_on_the_results": {"notes": ["Relaxed OsO₄: space group C2/c, 10 atoms in the primitive cell, 16.19 Å³ per atom, 5.22 g/cm³", "Neighbours: Os has 4 O at 1.70 Å [OsO₄ tetrahedron]. O1 has 1 Os at 1.70 Å. O2 has 1 Os at 1.70 Å.", "The strongest bonds, judged by their lengths, form separate OsO₄ groups, and the shortest contact between those is O–O at 3.03 Å.", "Formation energy: −1.014 eV per atom, from hcp Os (space group P6_3/mmc) and O₂ molecules.", "Cohesive energy: 4.87 eV per atom, from free atoms. The elements' own are Os 8.04, O 2.81. These all leave out spin–orbit coupling, which usually lowers a free atom's energy more than a bound one's, and so would probably lower the crystal's cohesive energy.", "Magnetism: no moments survive from a start with parallel spins.", "Band gap (r²SCAN): 3.70 eV, indirect, from the zone-boundary point k = (0.5, 0.5, −0.5) to the zone-boundary point k = (1, 0, 0). The least direct gap is 3.76 eV, at the zone-boundary point k = (1, 0, 0). Here k is in the reciprocal axes of the conventional cell."]}, "run_times": {"this_calculation": ["VASP, r²SCAN single point (10 atoms, 30 k-points, spin-polarised, light settings): 1.8 min on 4 vCPUs (AMD EPYC).", "The learned potential PET-OMat, finite-difference Hessian to precondition DFT's relaxation, 2 runs (10 atoms): 8 to 9 s each on 4 vCPUs (AMD EPYC).", "VASP, r²SCAN relaxation (10 atoms, 30 k-points, 6 steps): 7.0 min on 4 vCPUs (AMD EPYC).", "VASP, r²SCAN relaxation (10 atoms, 128 k-points, 3 steps): 2.8 min on 16 vCPUs (AMD EPYC).", "VASP, r²SCAN single point with band energies (10 atoms, 64 k-points, bands at 240 k-points): 3.5 min on 16 vCPUs (AMD EPYC).", "Together these used 2.3 vCPU-hours."]}}